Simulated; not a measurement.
{"formula": "NaNbO3", "space_group": "P4/mbm", "property": "electric field gradients and quadrupole couplings", "method": {"name": "r²SCAN", "program": "dft", "known_error": "In our tests on 74 crystals, 83 quadrupole couplings of various elements lay typically 10% from the measured ones, and within 25% four times in five, though small ones can be far off."}, "notes": ["The gradients are for atoms at rest. Vzz is the tensor's principal value of largest size. A coupling is the size of eQVzz/h, for the isotope's tabulated quadrupole moment Q (Stone, IAEA, INDC(NDS)-0833, 2021). A site's number counts its element's sites in the structure's order.", "The remaining notes are on the crystal's structure and ground state.", "A real form can lie above another if it is made at high pressure or temperature. DFT can also misrank two forms, as r²SCAN puts rutile above anatase, and hcp Co above bcc.", "The gap in r²SCAN is typically 20 to 30% too narrow, by our tests."], "values": {"sites": {"Na": {"Vzz_1e21_V_per_m2": 1.08, "asymmetry": 0.47, "Vzz_axis": "at right angles to c", "isotope": "23Na", "quadrupole_coupling_size_MHz": 2.7, "highest_NQR_line_MHz": 1.4}, "Nb": {"Vzz_1e21_V_per_m2": 0.35, "asymmetry": 0.0, "isotope": "93Nb", "quadrupole_coupling_size_MHz": 2.74, "highest_NQR_line_MHz": 0.457}, "O1": {"Vzz_1e21_V_per_m2": 0.92, "asymmetry": 0.0, "isotope": "17O", "quadrupole_coupling_size_MHz": 0.571, "highest_NQR_line_MHz": 0.171}, "O2": {"Vzz_1e21_V_per_m2": 1.04, "asymmetry": 0.32, "isotope": "17O", "quadrupole_coupling_size_MHz": 0.642, "highest_NQR_line_MHz": 0.189}}}, "measured": ["Measured on NaNbO3 (Pmc21): field gradient asymmetry 0.7 (for Nb, give or take 0.1, by nuclear magnetic resonance).", "Measured on NaNbO3 (Pmc21): quadrupole coupling 2.1 MHz (for Na, for ²³Na, the larger of two sites, by nuclear magnetic resonance, on a sample made by solid-state synthesis).", "Measured on NaNbO3 (Pmc21): quadrupole coupling 20.3 MHz (for Nb, for ⁹³Nb, by nuclear magnetic resonance)."], "structure": {"cell": {"a": 5.478, "c": 3.961}, "sites": [["Na", "2c", 0, 0.5, 0.5], ["Nb", "2a", 0, 0, 0], ["O", "2b", 0, 0, 0.5], ["O", "4g", 0.1966, 0.6966, 0]], "relaxed_in": "r²SCAN", "starting_structure": "a measured one from the Crystallography Open Database"}, "ground_state": {"method": "r²SCAN", "program": "dft", "energy_above_hull_meV_per_atom": 15, "magnetic_order": "none"}, "notes_on_the_results": {"notes": ["The remaining notes are on the crystal's structure and ground state.", "The crystal lies 15 meV per atom above another structure of this formula, a measured one (COD 9013407) in space group R3c."]}, "run_times": {"this_property": ["r²SCAN single point with electric field gradients (10 atoms, 300 k-points): 6 s on 4 vCPUs (AMD EPYC)."]}}